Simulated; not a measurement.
{"formula": "NbMn2Al5", "space_group": "I4/mmm", "property": "magnetic ground state among collinear orders", "method": {"name": "r²SCAN", "program": "dft", "known_error": "On metals of V to Ni other than oxides and halides in our tests, it told rightly whether a magnet has a net moment or is an antiferromagnet in 82 of 96, made strong magnets' net moments 14% too large on average, and gave moments to 13 of 22 that have no magnetic order. Its competing phases and elements may have used any of our builds. Put on one zero, their energies agreed within 0.13 meV per atom in nine of ten, but about one magnetic run in fifty ended in another state."}, "notes": ["The moments are spins alone, and a site's is that within a sphere whose radius is about 0.4 of its atom's shortest bond.", "A label such as Al2 counts that element's sites, in the structure's order.", "Moments that are too large can reverse the polarisation's sign, as they do in iron.", "In our tests r²SCAN made most magnetic metals' net moments too large, a few by over half. A weak moment can be several times too large, and even a large one may not be real."], "caution": "Some of these results are doubtful; see the notes after them.", "values": {"magnetic_order": "ferromagnetic", "kind_of_order_is_decided_in_this_method": true, "net_moment_μB_per_formula_unit": 4.78, "magnetisation_T": 0.48, "site_moments_μB": {"Nb": -0.16, "Mn": 2.67, "Al2": -0.07}, "spin_polarisation_at_fermi_level_percent": -35, "list_of_orders": [{"order": "parallel spins", "energy_meV_per_magnetic_atom": 0}, {"order": "spins opposed in none of the Mn–Mn pairs at 2.75 Å and half at 7.53 Å", "energy_meV_per_magnetic_atom": 7.4}, {"order": "spins opposed in none of the Mn–Mn pairs at 2.75 Å and all at 7.53 Å", "energy_meV_per_magnetic_atom": 20}, {"order": "spins opposed in 1/4 of the Mn–Mn pairs at 2.75 Å and none at 7.53 Å", "energy_meV_per_magnetic_atom": 99}, {"order": "spins opposed in all of the Mn–Mn pairs at 2.75 Å and none at 7.53 Å", "energy_meV_per_magnetic_atom": 293}]}, "structure": {"cell": {"a": 3.888, "c": 15.349}, "sites": [["Nb", "2a", 0, 0, 0], ["Mn", "4e", 0, 0, 0.2454], ["Al", "2b", 0, 0, 0.5], ["Al", "8g", 0, 0.5, 0.1369]], "relaxed_in": "r²SCAN", "starting_structure": "a calculated one from the Alexandria database"}, "ground_state": {"method": "r²SCAN", "program": "dft", "energy_above_hull_meV_per_atom": 35}, "notes_on_the_results": {"notes": ["By their coarse meshes of k-points, the list's energies can be several meV off.", "The polarisation is averaged over about 0.1 eV, and is negative since it favours the minority spin.", "This is the lowest state found from 17 collinear starts. The list's distances and energies, per Mn, are from rougher runs with fewer k-points, on the structure relaxed from parallel spins. With the two compared states relaxed and with the full k-points, the best other state of short period (spins opposed in none of the pairs at 2.75 Å and all at 7.53 Å) lies 21 meV per Mn higher. An order that turns over less often, as with two layers up and two down, or unevenly, as with one spin in four, lies closer to parallel spins, at +8.2 meV per Mn with the full k-points, but isn't counted as the best other state. The list leaves out further states, from +113 up."]}}